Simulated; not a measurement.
{"formula": "YCu2Sb2O4Se2", "space_group": "I4/mmm", "property": "Bader charges", "method": {"name": "r²SCAN+rVV10, with Bader's analysis of the density", "program": "our DFT code", "known_error": "In our tests on over 100 crystals, our DFT code's and VASP's mean charges of an element differed by 0.01 e in the median, and by about 0.3 e at most, in perchlorates, where our DFT code's match a calculation with all the electrons."}, "notes": ["A Bader charge is not an oxidation state: in a salt it's usually smaller, and in an alloy it also counts how the atoms share the space.", "Our own script averages the atoms' charges, and gives any maximum of the density on a bond between two like atoms of a non-metal or metalloid to those atoms.", "Electrons between the atoms, as in an electride, count as an atom's unless the density has a maximum there.", "The values leave out spin–orbit coupling."], "values": {"mean_charges_e": {"Y": 2.27, "Cu": 0.41, "Sb": 1.87, "O": -1.36, "Se": -0.7}, "mean_basin_volumes_Å3": {"Y": 11.7, "Cu": 12.4, "Sb": 17.9, "O": 12.8, "Se": 24.6}}, "structure": {"cell": {"a": 3.769, "c": 24.354}, "sites": [["Y", "2a", 0, 0, 0], ["Cu", "4d", 0, 0.5, 0.25], ["Sb", "4e", 0, 0, 0.3997], ["O", "8g", 0, 0.5, 0.0574], ["Se", "4e", 0, 0, 0.1868]], "relaxed_in": "r²SCAN+rVV10", "starting_structure": "a calculated one from the Open Quantum Materials Database"}, "ground_state": {"method": "r²SCAN+rVV10", "program": "our DFT code", "energy_above_hull_meV_per_atom": 10, "magnetic_order": "none"}, "run_times": {"this_property": ["Our DFT code, r²SCAN+rVV10 single point with Bader charges (11 atoms, 484 k-points): 36 s on 4 vCPUs (AMD EPYC)."]}}